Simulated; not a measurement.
{"property": "how strain changes a point defect's energies", "host": "hcp Ti", "formula": "Ti", "defect": "Pd on a site of Ti", "symbol": "Pd_Ti", "method": "Plane-wave PAW DFT, in a supercell of 96 sites with 6×6×4 k-points, Methfessel–Paxton smearing of 0.2 eV and the defect's own symmetry, at 0 K and without vibrations, dispersion or spin–orbit coupling. It started on that site and was rattled and relaxed, and no other site was searched. PBEsol relaxed the atoms to 0.005 eV/Å without strain, and to 0.01 at each strain of the series. r²SCAN and RPBE each moved the atoms again, without strain. Each method has its own lattice and elastic constants, and its cutoff's middle is 390 eV in PBEsol, 450 eV in r²SCAN and 390 eV in RPBE. Each relaxed cell was searched for lower electronic states of that symmetry. A strained one starts from the unstrained structure and magnetic order, so another form may come lower under strain. Dipoles come from the stress less the perfect supercell's, averaged over the defect's own symmetry.", "known_error": "On about 4×4×4 k-points the main method (PBEsol, or RPBE in Fe, Co and Ni) missed 63 measured volumes of solutes and vacancies in elemental metals by just over 25% of their mean size on average, with every clear sign right, which narrowly fails a mark that was set beforehand. It was worst in iron and for both vacancies that were checked, whose contractions came out about twice the measured ones. No compound was checked. The series' departures from straight lines depend on the k-mesh, and are unsure.", "definitions": "Strain and stress are positive in tension. The conventional cell's a lies along x and its b in the plane of x and y, and tensors are listed as xx, yy, zz, yz, xz and xy. The elastic dipole is minus the formation energy's slope in the strain, with the atoms' chemical potentials fixed. The relaxation volume is that energy's slope in the pressure, where 1 Å³ is 6.24 meV/GPa. It's the crystal's change of volume at a fixed number of sites. An atom's listed neighbours are only its nearest, and may leave out bonds that are over about a tenth longer. Under biaxial strain the crystal is a film on the named plane with a free face, and under uniaxial stress a bar along the named direction with free sides, both by linear elasticity.", "notes": ["In this host the slopes under biaxial strain or uniaxial stress may depend on the k-mesh. In three of eight repeats on a finer k-mesh in non-cubic metals, a single defect's slope under biaxial strain or uniaxial stress moved by 12 to 17%, while its volume held."], "host_crystal": {"space_group": "P6_3/mmc", "a_b_c_Å": {"PBEsol": [2.901, 2.901, 4.589], "r²SCAN": [2.935, 2.935, 4.637], "RPBE": [2.967, 2.967, 4.695]}, "volume_per_atom_Å3": {"PBEsol": 16.72, "r²SCAN": 17.3, "RPBE": 17.89}, "bulk_modulus_GPa": {"PBEsol": 120, "r²SCAN": 118, "RPBE": 106}, "elastic_constants_in_PBEsol_GPa": {"C11": 178, "C12": 95, "C13": 82, "C33": 201, "C44": 41, "C66": 41}}, "structure_in_PBEsol": {"point_group_within_0.04_Å": "-6m2", "in_words": "One Pd has 12 Ti at 2.82 to 2.90 Å, and lies on a site of Ti, which in the perfect crystal has 12 neighbours at a mean 2.87 Å.", "nearest_atoms_Å": ["Pd 0.00 0.00 0.00", "Ti 1.44 -0.83 2.28", "Ti 1.44 -0.83 -2.28", "Ti 0.00 1.66 2.28", "Ti -1.44 -0.83 2.28", "Ti 0.00 1.66 -2.28", "Ti -1.44 -0.83 -2.28", "Ti -1.50 2.48 0.00", "Ti -2.90 0.06 0.00", "Ti 1.40 -2.54 0.00", "Ti 2.90 0.06 0.00", "Ti -1.40 -2.54 0.00", "Ti 1.50 2.48 0.00"]}, "elastic_dipole_eV": {"PBEsol": [-2.9, -2.9, -2.6, 0.0, 0.0, 0.0], "r²SCAN": [-3.1, -3.1, -3.0, 0.0, 0.0, 0.0], "RPBE": [-2.6, -2.6, -2.2, 0.0, 0.0, 0.0]}, "relaxation_volume_Å3": {"PBEsol": -3.7, "r²SCAN": -4.2, "RPBE": -3.7}, "slopes_of_the_formation_energy": {"meV_per_%_of_biaxial_strain": {"(0 0 1)": {"PBEsol": 36, "r²SCAN": 40, "RPBE": 35}}, "meV_per_%_of_strain_under_uniaxial_stress": {"[1 0 0]": {"PBEsol": 10, "r²SCAN": 13, "RPBE": 11}}}, "agreement_of_the_methods": "Each of the defect's volumes and slopes has 3 methods. Of the 3 that aren't close to zero, they agree on every sign, and their range is a median 14% of the largest size.", "series_in_PBEsol": {"hydrostatic_pressure": {"volume_change_%": [-1.5, 0.0, 1.5], "pressure_GPa": [1.85, 0.0, -1.74], "defect": {"change_in_formation_energy_meV": [-42, 0, 42], "mean_distance_from_Pd_to_its_12_nearest_Ti_Å": [2.844, 2.859, 2.873]}}, "biaxial_strain_on_(0 0 1)": {"strain_%": [-2.0, -1.0, 0.0, 1.0, 2.0], "stress_GPa": [-4.26, -2.1, 0.0, 2.02, 3.93], "volume_change_per_unit_strain": 1.18, "defect": {"change_in_formation_energy_meV": [-78, -38, 0, 33, 59], "mean_distance_from_Pd_to_its_12_nearest_Ti_Å": [2.839, 2.849, 2.859, 2.868, 2.878]}}, "uniaxial_stress_along_[1 0 0]": {"strain_%": [-1.0, 0.0, 1.0], "stress_GPa": [-1.24, 0.0, 1.11], "volume_change_per_unit_strain": 0.34, "defect": {"change_in_formation_energy_meV": [-13, 0, 8], "mean_distance_from_Pd_to_its_12_nearest_Ti_Å": [2.857, 2.859, 2.862]}}}, "run_times": ["PBEsol relaxation, in the DFT code (96 atoms): 99 s on 32 vCPUs (Intel Xeon).", "PBEsol relaxation and search for lower states of the perfect supercell, in the DFT code (96 atoms): 93 s on 32 vCPUs (AMD EPYC).", "PBEsol relaxation and search for lower states, in the DFT code (96 atoms): 378 s on 32 vCPUs (Intel Xeon).", "PBEsol relaxations and searches for lower states under strain of the perfect supercell, in the DFT code, 3 runs (96 atoms): 123 to 207 s each on 32 vCPUs (AMD EPYC).", "PBEsol relaxations and searches for lower states under strain, in the DFT code, 3 runs (96 atoms): 767 to 1,561 s each on 32 vCPUs (AMD EPYC, Intel Xeon).", "r²SCAN relaxation and search for lower states of the perfect supercell, in the DFT code (96 atoms): 90 s on 32 vCPUs (AMD EPYC).", "r²SCAN relaxation and search for lower states, in the DFT code (96 atoms): 980 s on 32 vCPUs (Intel Xeon).", "RPBE relaxation and search for lower states of the perfect supercell, in the DFT code (96 atoms): 54 s on 32 vCPUs (AMD EPYC).", "RPBE relaxation and search for lower states, in the DFT code (96 atoms): 504 s on 32 vCPUs (Intel Xeon)."]}